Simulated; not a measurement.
{"subject": "Diffusion of one Sn adatom on fcc Co(100)", "series": ["Adatoms on fcc Co(100), in which the adatom changes", "Sn adatoms on metals' fcc (100) faces, in which the substrate's metal changes"], "substrate": "The cell has Co₈₀ and one adatom, in 10.06 × 10.06 Å at 90°, and is 22.8 Å high. It was cut from the fcc crystal (a = 3.557 Å in RPBE), with close-packed rows along x, and its lowest 32 atoms are held. In RPBE the slab's moments of over 0.3 μB are all parallel. The clean slab was relaxed in each semilocal method, also from one random shake, which found nothing lower by over 0.02 eV. No other reconstruction was tried, whatever the real face does.", "method": {"RPBE": "Plane-wave PAW in the DFT code, with a cutoff of 420 eV (the middle of a smooth one), 3 × 3 k-points centred on Γ, Gaussian smearing of 0.15 eV extrapolated to zero, and a dipole correction. Spin is collinear, with a free moment. Each site and saddle is converged to 0.03 eV/Å on DFT's own forces, and each saddle's DFT curvature along its path is negative or nearly zero, unless a doubt says otherwise. Forces had an SCF tolerance of 1e-6 eV an atom, which is looser than the default. Each energy had the default, and the program's search for lower electronic states. In a magnetic slab that search keeps the order of the slab's moments.", "r²SCAN+rVV10": "Converged in the same way at its own lattice constant (-1.5%), with a cutoff of 510 eV. Its points began at RPBE's, and it had no search of its own for other sites or paths.", "search": "The learned potential PET-OMat-S v1.0.0, corrected to this case's 15 RPBE points, proposed the structures. From 5 unlike places it found 1 site and traced 1 path between sites, and 2 exchanges with one surface atom, of which DFT followed the lowest if it came within about 0.6 eV of the hops. Every energy here is DFT's, but which sites a saddle joins, and the stability of each point in other directions, rest on that corrected potential. An exchange that DFT didn't follow can still end far below the adatom's lowest site.", "left_out": "The energies have no zero-point or thermal part, and no spin–orbit coupling. The cell is neutral, and the surface has no defects but those named."}, "known_errors": ["Against 87 measured barriers on flat faces, mostly of metals, r²SCAN+rVV10's median error is 26% (0.08 eV), more often too high than too low, which misses our mark of 20%. Between cases that share an adatom or a substrate and differ by over 0.1 eV, it has the right order in 169 of 186 pairs, with a mean error of 47% of the mean difference. The measurements have errors too, and those of different laboratories sometimes differ severalfold. On the 67 that all three have, the median errors are 25% in r²SCAN+rVV10, 26% in PBEsol and 19% in RPBE.", "Against 26 measured adsorption energies of metal atoms, nearly all on metals, r²SCAN+rVV10's median error is 26% (0.53 eV; always guessing the measured median gives 15%), and it binds too strongly in 21. That misses our mark of 10%.", "A harder search from other starts, begun on another potential, was made for 24 random cases of this sort. It changed none of 31 barriers by over 0.03 eV, and 2 more had a value in only one of the searches. Rearranged structures are only met by chance, and it met one over 0.1 eV below the usual search's lowest in 1 of those cases. In one its lowest site was 1.6 eV (20%) higher.", "In 15 random cases on flat metals, two more layers with a finer k-mesh and more vacuum changed barriers by a mean of 0.01 eV (2% of their mean size) and at most 0.03 eV, and adsorption energies by a mean of 0.04 eV (1% or less of their mean size) and at most 0.14 eV. In 1 case the larger cell gave no barrier. In one more the two cells' lowest sites were unlike structures, 2.8 eV apart.", "In 11 random cases on flat metals, a wider cell changed barriers by a mean of 0.01 eV (3% of their mean size) and at most 0.07 eV, and adsorption energies by a mean of 0.04 eV (1% of their mean size) and at most 0.11 eV. In one more the two cells' lowest sites were unlike structures, 1.1 eV apart."], "meanings": "An adsorption energy is from the clean slab and the free atom, and is negative where the atom binds. A barrier for hopping is the highest saddle on the lowest route that was found from the adatom's lowest site to a copy of it, less that site's energy. A structure counts as rearranged, and not as a site, if an atom of the slab has left its place, or if the adatom lies over 2 Å below where it would touch the slab from above (by covalent radii).", "energies_eV": {"barrier for hopping, in the easiest direction": {"RPBE": 0.336, "r²SCAN+rVV10": 0.41}, "adsorption energy": {"RPBE": -3.641, "r²SCAN+rVV10": -4.202}}, "rates_per_second": {"about": "At 25, 100, 250 and 400 °C, for crossing one copy of that saddle from the site that its barrier counts from, by transition-state theory with no tunnelling or recrossing. Every method takes RPBE's prefactors, which treat the adatom alone, on a held slab, as a quantum harmonic oscillator. The prefactors haven't been checked against measurements, and an error of 0.1 eV in a barrier changes a rate 49-fold at 25 °C and 5.6-fold at 400 °C.", "hopping, in the easiest direction": {"prefactor": "1.9e12, 1.9e12, 1.9e12, 1.9e12 (from vibrations of 2.0, 2.0 and 3.7 THz at the site, and 1.9 and 4.2 THz across the saddle)", "RPBE": "4.0e6, 5.5e7, 1.1e9, 5.8e9", "r²SCAN+rVV10": "2.2e5, 5.5e6, 2.1e8, 1.6e9"}}, "routes_in_RPBE": {"barrier for hopping, in the easiest direction": "Routes of this height span the whole plane. On the corrected potential one of them has 1 move, of 2.5 Å, and advances by (0.0, -2.5) Å."}, "sites_and_saddles_in_RPBE": {"lowest site": {"place": "a fourfold hollow", "nearest_neighbours_A": "4 Co at 2.67", "height_over_the_clean_slab's_outermost_atom_A": 1.99, "most_displaced_atom_of_the_slab": "Co, by 0.03 Å", "adatom's_Bader_charge_e": 0.2, "adatom's_Hirshfeld_moment_muB_along_the_top_layer's": -0.23, "change_in_the_work_function_eV": -0.02, "atoms_around_the_adatom_A": "Sn 0.00 0.00 0.00; Co 1.27 1.27 -1.97; Co 1.27 -1.28 -1.97; Co -1.28 1.27 -1.97; Co -1.28 -1.28 -1.97; Co -0.01 0.00 -3.70"}, "saddle of the hop": {"energy_over_the_lowest_site_eV": 0.336, "place": "a bridge", "nearest_neighbours_A": "2 Co at 2.54", "height_over_the_clean_slab's_outermost_atom_A": 2.16, "most_displaced_atom_of_the_slab": "Co, by 0.04 Å", "adatom's_Bader_charge_e": 0.27, "adatom's_Hirshfeld_moment_muB_along_the_top_layer's": -0.3, "change_in_the_work_function_eV": -0.09, "adatom's_rough_share_of_the_motion_along_the_path": 0.97, "atoms_around_the_adatom_A": "Sn 0.00 0.00 0.00; Co -1.28 0.00 -2.20; Co 1.28 0.00 -2.20; Co 1.26 2.49 -2.14; Co -1.26 2.49 -2.14; Co -1.26 -2.49 -2.14; Co 1.26 -2.49 -2.14; Co 0.00 1.26 -3.90; Co 0.00 -1.26 -3.90"}}, "clean_surface": {"work_function_eV": {"RPBE": 4.36, "r²SCAN+rVV10": 4.43}, "top_layer's_d_band_centre_from_the_Fermi_level_eV": {"RPBE": {"Co": -1.45}}, "largest_Hirshfeld_moment_of_an_atom_muB": {"RPBE": 1.9, "r²SCAN+rVV10": 1.97}}, "free_atom": {"moment_muB": {"RPBE": 2.0, "r²SCAN+rVV10": 2.0}}, "run_times": ["r²SCAN+rVV10 relaxation of a bulk metal in the DFT code (1 atoms): 13 s on 8 vCPUs (AMD EPYC).", "r²SCAN+rVV10 relaxation of a clean slab (80 atoms): 447 s on 16 vCPUs (AMD EPYC).", "RPBE relaxation of a bulk metal in the DFT code (1 atoms): 6 s on 8 vCPUs (AMD EPYC).", "RPBE relaxation of a clean slab, 2 runs (80 atoms): 51 to 376 s each on 16 vCPUs (AMD EPYC, Intel Xeon).", "search for sites and paths on the learned potential PET-OMat-S v1.0.0 (81 atoms): 95 s on 8 vCPUs (Intel Xeon).", "RPBE single points that steer the search in the DFT code, 5 runs (81 atoms): 14 to 21 s each on one H100.", "search for sites and paths on the learned potential PET-OMat-S v1.0.0, corrected to the DFT points so far, 2 runs (81 atoms): 156 to 203 s each on 8 vCPUs (AMD EPYC).", "RPBE points that settle a minimum, and its search for lower states, in the DFT code (81 atoms): 30 s on one H100.", "RPBE points that settle a saddle, and its search for lower states, in the DFT code (81 atoms): 36 s on one H100.", "RPBE single point of a clean slab, with the search for lower states, in the DFT code (80 atoms): 361 s on 16 vCPUs (AMD EPYC).", "RPBE states of a free atom in the DFT code (1 atoms): 39 s on 8 vCPUs (AMD EPYC).", "RPBE single points for the adatom's vibrations in the DFT code, 2 runs (81 atoms): 28 to 40 s each on one H100.", "r²SCAN+rVV10 single point of a clean slab, with the search for lower states, in the DFT code (80 atoms): 563 s on 16 vCPUs (Intel Xeon).", "r²SCAN+rVV10 states of a free atom in the DFT code (1 atoms): 259 s on 8 vCPUs (AMD EPYC).", "r²SCAN+rVV10 points that settle a minimum, and its search for lower states, in the DFT code (81 atoms): 56 s on one H100.", "r²SCAN+rVV10 points that settle a saddle, and its search for lower states, in the DFT code (81 atoms): 68 s on one H100."]}